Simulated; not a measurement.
{"formula": "TaFe3B2", "space_group": "P6/mmm", "property": "relaxed structure and formation energy", "method": {"name": "r²SCAN", "program": "dft", "known_error": "On magnetic metals in our tests, it missed measured formation enthalpies by 0.08 eV per atom and volumes by 2% on average. Its competing phases and elements may have used any of our builds. Put on one zero, their energies agreed within 0.13 meV per atom in nine of ten, but about one magnetic run in fifty ended in another state."}, "notes": ["A learned potential took the relaxation's first steps, and DFT finished it. No distortion of lower symmetry was looked for, except any that an order of spins or orbitals brings, so the crystal may be unstable against one.", "The values with spin–orbit coupling rest on a further run, with no atom moved and the spins started along c. All the others leave it out.", "The hull is built from a list of measured and predicted phases of these elements, in the same method. Most of those were relaxed by a learned potential and then loosely by DFT, which in a few left the potential's cell as it was.", "In our tests the cohesive energies of 22 transition metals missed by 0.4 eV per atom on average, and a compound carries its elements' errors in proportion.", "The states at the Fermi level are averaged over about 0.1 eV.", "The formation energy is relative to bcc Ta, ferromagnetic bcc Fe and α-rhombohedral B.", "Our list of phases has no other structure of this formula, so none was compared.", "r²SCAN puts the magnetic metals Cr, Fe and Co too low in energy beside many of their compounds, so one that has been made can seem unstable, most of all where that element is among its competing phases. In our tests, the formation energies of CoSb, Co₂P, Zr₂Co, HfCo₂, FeGe, FeSi and Cr₃Si lay about 0.1 to 0.2 eV per atom above measured ones, but those of Pt's alloys with Cr or Fe (CrPt₃, FePt, FePt₃ and Fe₃Pt) lay about as far below.", "r²SCAN can give a metal moments that are too large, or that the real one lacks, and can choose the wrong order."], "caution": "Some of these results are doubtful; see the notes after them.", "values": {"formation_energy_eV_per_atom": -0.172, "energy_above_hull_meV_per_atom": 248, "cohesive_energy_eV_per_atom": 5.89, "band_gap_eV": 0.0, "states_at_fermi_level_per_eV_per_atom": 0.45, "unenhanced_sommerfeld_coefficient_mJ_per_K2_per_mol_of_atoms": 1.06, "density_g_per_cm3": 10.03, "volume_Å3_per_atom": 10.21, "magnetic_order": "antiferromagnetic", "kind_of_order_is_decided_in_this_method": false, "net_moment_μB_per_formula_unit": 0.0, "formation_energy_with_spin_orbit_eV_per_atom": -0.171, "band_gap_with_spin_orbit_eV": 0.0, "states_at_fermi_level_with_spin_orbit_per_eV_per_atom": 0.46, "dimensions_of_bonding": 3, "is_polar": false, "nearest_neighbours_Å": {"Fe–B": 2.1, "Ta–B": 2.71}, "neighbours": {"Ta": "6 B at 2.71 Å, 12 Fe at 2.84 Å and 2 Ta at 3.21 Å", "Fe": "4 B at 2.10 Å, 4 Fe at 2.35 Å and 4 Ta at 2.84 Å", "B": "6 Fe at 2.10 Å and 3 Ta at 2.71 Å [BFe₆Ta₃ tricapped trigonal prism]"}, "lowest_mixture_of_other_formulas": [{"formula": "Fe2B", "space_group": "I4/mcm", "share_of_atoms": 0.5, "formation_energy_eV_per_atom": -0.243, "structure_is_from": "the Materials Project"}, {"formula": "Ta2FeB2", "space_group": "P4/mbm", "share_of_atoms": 0.417, "formation_energy_eV_per_atom": -0.717}, {"formula": "Fe", "share_of_atoms": 0.083}], "energy_above_that_mixture_meV_per_atom": 248}, "structure": {"cell": {"a": 4.696, "c": 3.209}, "sites": [["Ta", "1a", 0, 0, 0], ["Fe", "3g", 0.5, 0, 0.5], ["B", "2c", "1/3", "2/3", 0]], "relaxed_in": "r²SCAN", "before_relaxation": {"source": "a calculated one from the Alexandria database", "space_group": "P6/mmm", "cell": {"a": 4.959, "c": 2.82}, "sites": [["Ta", "1a", 0, 0, 0], ["Fe", "3g", 0.5, 0, 0.5], ["B", "2c", "1/3", "2/3", 0]]}}, "notes_on_the_results": {"notes": ["The crystal's relaxation moved far from the starting structure.", "The magnetic order is undecided, since the lowest states are too close to rank with confidence."]}, "run_times": {"relaxation_and_ground_state": ["The learned potential PET-OMat, first guess at the structure, which DFT may not use (6 atoms): 12 s on 4 vCPUs (Intel Xeon).", "r²SCAN single point, 26 runs: from 4 s (6 atoms, 175 k-points, spin-polarised) to 35 s (6 atoms, 1,440 k-points, spin-polarised) on 4 vCPUs, summing to 5.3 min.", "r²SCAN single point, 13 runs (spin-polarised): from 9 s (24 atoms, 256 k-points, light settings) to 28 s (12 atoms, 448 k-points, light settings) on 16 vCPUs (Intel Xeon), summing to 4.3 min.", "r²SCAN relaxation, 3 runs (6 atoms, spin-polarised): from 24 s (768 k-points, 8 steps) to 27 s (832 k-points, 10 steps) on 4 vCPUs (Intel Xeon), summing to 75 s.", "r²SCAN relaxation, 15 runs (spin-polarised): from 8 s (6 atoms, 768 k-points, 6 steps) to 75 s (24 atoms, 256 k-points, 10 steps) on 16 vCPUs (Intel Xeon), summing to 6.6 min.", "r²SCAN single point, 2 runs (12 atoms, 448 k-points, spin-polarised, light settings): 1.9 to 2.1 min each on 16 vCPUs (Intel Xeon).", "r²SCAN single point with band energies (12 atoms, 900 k-points, bands at 152 k-points, spin-polarised): 18 s on 16 vCPUs (Intel Xeon).", "r²SCAN single point with density of states (12 atoms, 180 k-points, 1,440-point k-mesh for the density of states, spin-polarised): 13 s on 16 vCPUs (Intel Xeon).", "r²SCAN+SOC single point with density of states (12 atoms, 180 k-points, 1,440-point k-mesh for the density of states): 33 s on 16 vCPUs (Intel Xeon).", "Together these used 4.7 vCPU-hours."]}}